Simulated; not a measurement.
{"formula": "C12H9ClN2O4", "space_group": "P-1", "property": "band gap under pressure", "method": {"name": "r²SCAN+rVV10, from cells of slightly less and more volume with the shape and atoms relaxed, at 0 K", "program": "dft", "known_error": "In our tests of r²SCAN on nine mostly stiff crystals without moments, the gap's dE/d ln V was on average 1.0 eV from the measured one and its dE/dP 7 meV per GPa, though a soft crystal's error per GPa can be many times that."}, "notes": ["Its molecules, chains or layers are only weakly bound to one another, so the modulus, and any slope per GPa, is rough."], "caution": "The crystal's structure or ground state is in some doubt; see the notes after the results.", "values": {"gap_slope_with_pressure_meV_per_GPa": -160, "gap_slope_with_log_volume_eV": 2.22, "least_direct_gap_slope_with_log_volume_eV": 2.19, "hydrostatic_bulk_modulus_GPa": 13.9}, "structure": {"cell": {"a": 6.814, "b": 7.717, "c": 11.088, "alpha": 81.92, "beta": 78.97, "gamma": 77.07}, "sites": [["C", "2i", 0.0015, 0.144, 0.2708], ["C", "2i", 0.0589, 0.2167, 0.4676], ["C", "2i", 0.0702, 0.7606, 0.6219], ["C", "2i", 0.1948, 0.0303, 0.2546], ["C", "2i", 0.2456, 0.1044, 0.4508], ["C", "2i", 0.3117, 0.7271, 0.7986], ["C", "2i", 0.3136, 0.0109, 0.3443], ["C", "2i", 0.3102, 0.5035, 0.2389], ["C", "2i", 0.374, 0.6339, 0.6894], ["C", "2i", 0.3726, 0.4076, 0.1332], ["C", "2i", 0.4412, 0.7065, 0.8862], ["C", "2i", 0.4324, 0.4831, 0.3263], ["H", "2i", 0.0062, 0.2894, 0.5483], ["H", "2i", 0.0747, 0.8984, 0.8906], ["H", "2i", 0.1621, 0.5926, 0.2502], ["H", "2i", 0.2477, 0.961, 0.1723], ["H", "2i", 0.2703, 0.4256, 0.0666], ["H", "2i", 0.3423, 0.088, 0.5203], ["H", "2i", 0.3939, 0.7803, 0.9665], ["H", "2i", 0.3866, 0.5516, 0.4093], ["H", "2i", 0.4628, 0.9229, 0.3319], ["O", "2i", -0.0006, 0.165, 0.9229], ["O", "2i", 0.1291, 0.4305, 0.8798], ["O", "2i", 0.2, 0.2258, 0.729], ["O", "2i", 0.3539, 0.1504, 0.9091], ["N", "2i", 0.1248, 0.8328, 0.8126], ["N", "2i", 0.2544, 0.6532, 0.6045], ["Cl", "2i", 0.1731, 0.2442, 0.8599]], "relaxed_in": "r²SCAN+rVV10", "starting_structure": "a measured one from the Crystallography Open Database"}, "ground_state": {"method": "r²SCAN+rVV10", "program": "dft", "energy_above_hull_meV_per_atom": 531, "band_gap_eV": 1.45, "magnetic_order": "none"}, "notes_on_the_results": {"notes": ["With 2% less and more volume (steps of 0.02 in ln V), and the shape and atoms relaxed, the pressure changes by +0.30 and −0.25 GPa, which is a bulk modulus of 13.9 GPa. Each 1% of volume changes a by 0.36%, b by 0.32% and c by 0.26%, and the angles too.", "The r²SCAN+rVV10 gap changes by −47 meV when squeezed and by +42 meV when stretched, so dE/d ln V is 2.22 eV and dE/dP is −160.3 meV per GPa.", "The least direct gap changes by −46 meV when squeezed and by +41 meV when stretched, so its dE/d ln V is 2.19 eV and its dE/dP is −157.8 meV per GPa.", "The remaining notes are on the crystal's structure and ground state.", "The crystal's relaxation moved far from the starting structure.", "Its volume ends 7% smaller than in the measured structure from which it began. The calculation leaves out thermal and zero-point expansion.", "In our tests on crystals of molecules, so narrow a gap in r²SCAN+rVV10 was typically 25 to 40% narrower than HSE06's, which may itself be too narrow."]}, "run_times": {"this_property": ["r²SCAN+rVV10 relaxation in a fixed cell, 11 runs (56 atoms, 72 k-points): from 38 s (1 step) to 3.8 min (12 steps) on 16 vCPUs (Intel Xeon), summing to 23 min.", "r²SCAN+rVV10 single point with band energies, 3 runs (56 atoms, 18 k-points): from 21 s (bands at 21 k-points) to 33 s (bands at 37 k-points) on 16 vCPUs (Intel Xeon), summing to 79 s.", "Together these used 6.5 vCPU-hours."]}}